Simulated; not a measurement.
{"material": "amorphous Zr₆₆Si₃₄", "nominal_atomic_percent": {"Si": 34.0, "Zr": 66.0}, "how_its_cells_were_made": "The learned potential PET-MAD-S 1.6 cooled 6 melts of about 100 atoms (starting temperature 2400 to 2800 K) at 27 to 31 K/ps, with its pressure corrected to DFT's, to 45% of their starting temperature, and then to 300 K in a few ps. VASP, in r²SCAN at one k-point, without spin, then relaxed each glass's atoms and volume at 0 K. So fast a quench leaves more disorder than a real glass has, and the composition may really crystallise or unmix.", "cell": "Number 1 of 6. One cell's values scatter about the glass's.", "atoms_in_the_cell": {"Si": 34, "Zr": 66}, "structure": {"method": "A learned potential's quench, relaxed in r²SCAN by VASP.", "cubic_cell_side_angstrom": 12.588, "positions_angstrom": {"Si": [[8.31, 8.9, 5.07], [0.2, 2.87, 10.82], [0.67, 2.11, 5.74], [3.48, 3.81, 3.76], [3.27, 6.57, 6.4], [9.76, 6.12, 0.87], [1.88, 2.85, 0.2], [7.12, 2.43, 1.6], [11.07, 2.88, 2.52], [8.32, 2.26, 8.63], [2.61, 4.78, 7.92], [0.54, 9.55, 12.43], [1.07, 6.43, 2.07], [5.44, 9.47, 0.57], [0.43, 9.56, 6.7], [4.57, 0.35, 12.59], [7.09, 5.52, 4.74], [11.91, 5.79, 6.77], [8.67, 9.62, 10.56], [7.05, 5.68, 7.22], [9.27, 1.63, 4.57], [10.58, 10.4, 9.39], [9.44, 2.88, 0.55], [0.65, 11.84, 11.87], [9.46, 10.09, 1.9], [9.35, 5.64, 10.91], [5.59, 9.23, 7.8], [4.17, 9.25, 4.13], [9.58, 0.67, 11.86], [6.26, 11.44, 8.35], [4.49, 3.88, 8.97], [3.19, 8.74, 9.76], [5.32, 1.57, 6.06], [5.54, 12.18, 10.58]], "Zr": [[4.68, 6.64, 8.72], [4.39, 11.46, 2.45], [1.58, 4.63, 5.52], [12.18, 4.76, 0.29], [0.64, 7.5, 4.84], [11.99, 5.52, 9.94], [9.71, 4.77, 8.09], [10.62, 10.84, 12.08], [7.31, 11.47, 0.09], [3.3, 6.57, 3.77], [1.06, 3.29, 2.8], [2.31, 4.6, 10.57], [1.3, 7.12, 8.26], [5.57, 7.51, 2.38], [8.3, 9.85, 7.5], [10.11, 2.99, 10.54], [1.55, 7.27, 11.65], [0.71, 10.1, 9.57], [0.19, 3.37, 8.17], [3.07, 9.14, 6.81], [7.96, 7.31, 9.18], [2.58, 8.84, 1.72], [5.7, 1.52, 8.7], [8.49, 12.25, 9.65], [10.95, 8.14, 7.82], [4.83, 4.31, 6.15], [6.0, 9.54, 10.41], [7.06, 1.75, 11.58], [2.89, 2.08, 7.59], [12.16, 11.04, 2.04], [7.39, 4.85, 0.16], [9.34, 6.56, 5.77], [12.0, 1.38, 0.42], [11.09, 3.68, 5.23], [11.29, 5.68, 3.2], [3.27, 10.6, 11.8], [7.03, 4.42, 9.66], [1.69, 10.62, 4.34], [8.72, 4.04, 3.07], [10.98, 7.98, 10.99], [5.87, 7.71, 5.66], [9.3, 0.51, 1.99], [9.15, 11.49, 4.48], [11.95, 0.57, 3.98], [4.79, 7.11, 11.91], [8.46, 7.23, 2.96], [7.8, 0.26, 6.68], [7.74, 3.24, 6.13], [6.88, 10.1, 3.07], [5.12, 11.33, 5.78], [10.99, 9.23, 4.58], [3.2, 5.16, 0.99], [4.22, 2.17, 1.79], [6.64, 0.97, 3.79], [10.94, 11.34, 6.96], [4.71, 3.31, 11.63], [2.05, 0.14, 1.53], [5.76, 4.57, 2.71], [11.81, 0.39, 9.8], [2.98, 1.17, 4.51], [8.02, 8.25, 0.14], [11.5, 8.12, 1.48], [1.07, 12.33, 7.02], [3.59, 11.42, 8.72], [2.41, 0.97, 10.73], [10.59, 1.53, 7.08]]}}, "density": {"method": "The volume that VASP's r²SCAN gave after the learned potential's quench.", "known_error": "Against 31 measured amorphous metals it was 3% high on average, and its root-mean-square error in a change was 9%.", "g_per_cm3": 5.81}, "resistivity": {"method": "Calculated by the Kubo–Greenwood formula, in r²SCAN without spin, by our plane-wave PAW DFT code, at 500 eV on a shifted 3×3×3 mesh. The formula's delta function is broadened to a half-width of 0.1 eV at 1/e of its height. The conductivity is averaged over the axes. The structure is VASP's relaxed one, with no thermal motion, so the temperature enters only by the Fermi function. Spin–orbit coupling, localisation beyond the cell, and a real sample's impurities, voids and surfaces are left out.", "known_error": "It narrowly missed our bar on 93 measured amorphous metals with under 40% of Mn, Fe and Co. It was about 10% low on average, and the root-mean-square error of the logarithm was 26% (32% among films), against 53% for one constant. By a split made afterwards, the 71 that are based on transition metals give 21% against 28%, with 83% of clearly different pairs in the right order, where our bar is 85%. All ten that measure over 300 µΩ cm came out at 0.4 to 0.7 of that. Only one of the 93 held nitrogen, and none was a boride or phosphide of an early transition metal.", "at_300_k_microohm_cm": 189.0, "at_other_broadenings_microohm_cm": {"0.05 eV": 204.0, "0.2 eV": 189.0, "0.4 eV": 189.0}, "notes_on_the_results": {"cautions": ["Among the checked alloys that were calculated at 100 to 200 µΩ cm, one constant did as well as this method (22%), so a small difference from another such alloy may not be real."]}}, "density_of_states": {"method": "Our sums over the same levels, in r²SCAN without spin, by our plane-wave PAW DFT code, each broadened by exp(−x²/s²) with s = 0.15 eV, and counting both spins.", "known_error": "It wasn't checked against measurements. A measured Sommerfeld coefficient is larger than the bare one, by the electrons' coupling to vibrations and spins.", "at_the_fermi_level_per_ev_and_atom": 0.76}, "run_times": ["r²SCAN ground state and Kubo–Greenwood sums in our DFT code (100 atoms): 205 s on 16 vCPUs (AMD EPYC)."]}